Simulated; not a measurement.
{"property": "how strain changes a hop's barrier", "host": "rock-salt MgO", "formula": "MgO", "defect": "an interstitial Ni", "symbol": "Ni_i", "method": "Plane-wave PAW DFT, in a supercell of 160 sites with one k-point away from Γ, Gaussian smearing of 0.01 eV and no symmetry, at 0 K and without vibrations, dispersion or spin–orbit coupling. The starts are the lowest form and the highest saddle of the lowest path for long-range travel that a search with elastic bands had found in r²SCAN, without strain and with an older build. r²SCAN relaxed the atoms to 0.005 eV/Å without strain, and to 0.01 at each strain of the series. The saddle, to twice those forces, came from a minimum-mode search that tested its curvature and order once but not its ends, and was mostly followed by relaxations across that mode and our own Newton steps along it. HSE06 and PBEsol each moved the atoms again, without strain. Each method has its own lattice and elastic constants, and its cutoff's middle is 570 eV in r²SCAN, 510 eV in HSE06 and 510 eV in PBEsol. Each relaxed cell was searched for lower electronic states, with an open shell's net spin held. A strained one starts from the unstrained structure and magnetic order, so another form may come lower under strain. Dipoles come from the stress less the perfect supercell's, averaged over the defect's own symmetry. Charged formation energies have Kumagai and Oba's correction, with r²SCAN's static permittivity and its slope in the strain. Their dipoles take the band edge's own slope, in place of the program's estimated offset. A barrier is a plain difference of energies.", "known_error": "This kind missed its check against measurements. The main methods missed five measured migration volumes, all small, by 93% of their mean size on average. Only one was in a host with a gap, germanium, where r²SCAN has the right sign but over twice the size. No saddle's anisotropy was checked. A migration volume can depend on the supercell's size, mostly in oxides and Ge. In r²SCAN a larger supercell changed 13 of 77 migration volumes by over 10% and 0.5 Å³, with a median of 19% among those. Ten of them were among the 32 in oxides, and two among the five in Ge.", "definitions": "Strain and stress are positive in tension. The conventional cell's a lies along x and its b in the plane of x and y, and tensors are listed as xx, yy, zz, yz, xz and xy. The elastic dipole is minus the formation energy's slope in the strain, with the atoms' chemical potentials fixed. The relaxation volume is that energy's slope in the pressure, where 1 Å³ is 6.24 meV/GPa. It's the crystal's change of volume at a fixed number of sites. An atom's listed neighbours are only its nearest, and may leave out bonds that are over about a tenth longer. A charged defect's values depend on where its electrons go, and have the Fermi level tied to the valence band's top unless they name the conduction band. Where a strain splits either edge, dipoles and slopes take its mean. The barrier is the saddle's energy over the lowest form's, which needn't lie beside it, and leaves out the defect's formation. The migration dipole is the saddle's less the mean over the lowest form's orientations, and a positive migration volume means that pressure raises the barrier. Under biaxial strain the crystal is a film on the named plane with a free face, and under uniaxial stress a bar along the named direction with free sides, both by linear elasticity. Slopes are for the printed orientation under each equivalent plane or direction. The series takes at each sign the one that lowers the energy most, as if the defect could turn, and does so for the form and the saddle separately, so it gives the easiest copy of this hop, which needn't be enough for long-range travel. The barrier's slopes hold only while a strain splits the lowest form's orientations by less than kT.", "notes": ["Another form lay within 0.15 eV of the lowest, and could fall below it under strain.", "This charge needn't be the stable one at a given Fermi level.", "All the methods share a supercell and k-point that needn't have the host's symmetry. Where an unpaired electron has nearly equal orbitals to choose from, that can pick one or turn the dipole.", "At a biaxial strain of -1% in r²SCAN, the lowest form may have changed its form, as an atom moved 0.17 Å and its energy is 18 meV lower than the stresses account for.", "At a biaxial strain of +1% in r²SCAN, the lowest form may have changed its form, as an atom moved 0.34 Å and its energy is 28 meV lower than the stresses account for.", "At a biaxial strain of +2% in r²SCAN, the lowest form may have changed its form, as an atom moved 0.43 Å."], "host_crystal": {"space_group": "Fm-3m", "a_b_c_Å": {"r²SCAN": [4.204, 4.204, 4.204], "HSE06": [4.202, 4.202, 4.202], "PBEsol": [4.215, 4.215, 4.215]}, "volume_per_atom_Å3": {"r²SCAN": 9.29, "HSE06": 9.27, "PBEsol": 9.36}, "bulk_modulus_GPa": {"r²SCAN": 167, "HSE06": 167, "PBEsol": 157}, "elastic_constants_in_r²SCAN_GPa": {"C11": 310, "C12": 95, "C44": 157}, "band_gap_eV": {"r²SCAN": 5.69, "HSE06": 6.55, "PBEsol": 4.62}, "gap_under_pressure_meV_per_GPa": {"r²SCAN": 61.2, "HSE06": 64.5, "PBEsol": 61.0}}, "lowest_form": {"charge": 2, "net_spin_μB": 2, "structure_in_r²SCAN": {"point_group_within_0.04_Å": "m", "in_words": "One Ni lies between the sites, with 1 O at 1.76 Å, 3 O at 1.92 to 1.93 Å and 4 Mg at 2.22 to 2.38 Å. The host's other largest moves are Mg by 0.49 Å, Mg by 0.48 Å and Mg by 0.47 Å. The largest moments, in μB, are 1.42 on Ni, 0.19 on O, 0.10 on O and 0.10 on O.", "nearest_atoms_Å": ["Ni 0.00 0.00 0.00", "O 0.98 -1.04 1.02", "O 0.82 1.23 -1.23", "O -1.23 1.22 0.84", "O -1.23 -0.86 -1.22", "Mg 1.10 1.56 1.13", "Mg -1.56 -1.14 1.12", "Mg 1.10 -1.15 -1.56", "Mg -1.38 1.36 -1.37"]}, "Bader_charges_and_volumes_in_r²SCAN": "Ni +0.84 e and 9.0 Å³; the perfect host's Mg +1.74 e and 4.4 Å³; the perfect host's O -1.74 e and 14.1 Å³", "elastic_dipole_eV": {"r²SCAN": [23.6, 25.1, 25.1, -0.1, 0.1, -0.1], "HSE06": [22.5, 28.6, 22.5, 0.0, -0.1, 0.0], "PBEsol": [22.4, 24.3, 23.3, -0.1, 0.0, -0.1]}, "relaxation_volume_Å3": {"r²SCAN": 23.6, "HSE06": 23.5, "PBEsol": 23.7}, "relaxation_volume_with_the_Fermi_level_at_the_conduction_band_Å3": {"r²SCAN": 43.2, "HSE06": 44.2, "PBEsol": 43.3}}, "saddle": {"charge": 2, "net_spin_μB": 2, "structure_in_r²SCAN": {"point_group_within_0.04_Å": "mmm", "in_words": "One Ni lies between the sites, with 2 O at 1.81 Å and 2 Mg at 2.16 Å. The host's other largest moves are Mg by 0.68 Å, Mg by 0.68 Å, O by 0.32 Å and O by 0.32 Å. The largest moments, in μB, are 1.46 on Ni.", "nearest_atoms_Å": ["Ni 0.00 0.00 0.00", "O 0.00 1.28 -1.27", "O 0.00 -1.28 1.27", "Mg 0.00 1.54 1.52", "Mg 0.00 -1.54 -1.52"]}, "Bader_charges_and_volumes_in_r²SCAN": "Ni +0.90 e and 9.1 Å³", "elastic_dipole_eV": {"r²SCAN": [7.3, 33.8, 33.8, 0.7, 0.0, 0.0], "HSE06": [7.2, 33.8, 33.8, 0.6, 0.0, 0.0], "PBEsol": [7.5, 31.8, 31.8, 1.2, 0.0, 0.0]}, "relaxation_volume_Å3": {"r²SCAN": 24.0, "HSE06": 23.9, "PBEsol": 24.1}, "relaxation_volume_with_the_Fermi_level_at_the_conduction_band_Å3": {"r²SCAN": 43.6, "HSE06": 44.6, "PBEsol": 43.7}}, "hop": {"largest_moves_between_its_ends": "Ni by (2.5, 0.0, 0.0) Å", "barrier_eV": {"r²SCAN": 0.33, "HSE06": 0.29, "PBEsol": 0.4}, "migration_dipole_eV": {"r²SCAN": [-17.3, 9.3, 9.3, 0.7, 0.0, 0.0], "HSE06": [-17.3, 9.3, 9.3, 0.6, 0.0, 0.0], "PBEsol": [-15.8, 8.5, 8.5, 1.2, 0.0, 0.0]}, "migration_volume_Å3": {"r²SCAN": 0.4, "HSE06": 0.4, "PBEsol": 0.4}, "slopes_of_the_barrier": {"meV_per_%_of_biaxial_strain": {"(0 0 1), (0 1 0)": {"r²SCAN": 137, "HSE06": 139, "PBEsol": 126}, "(1 0 0)": {"r²SCAN": -291, "HSE06": -296, "PBEsol": -268}}, "meV_per_%_of_strain_under_uniaxial_stress": {"[1 1 0], [1 -1 0], [1 0 -1], [1 0 1]": {"r²SCAN": 65, "HSE06": 66, "PBEsol": 59}, "[0 1 1]": {"r²SCAN": -146, "HSE06": -148, "PBEsol": -139}, "[0 1 -1]": {"r²SCAN": -131, "HSE06": -135, "PBEsol": -113}}}, "classical_rates_with_an_assumed_prefactor_of_1e13_per_s": {"at_400_°C": {"log10_of_hops_per_s": {"r²SCAN": 10.5, "HSE06": 10.9, "PBEsol": 10.0}, "factor_at_1_GPa_of_pressure": {"r²SCAN": 0.96, "HSE06": 0.95, "PBEsol": 0.96}, "range_of_the_methods_in_decades": 0.8}}}, "agreement_of_the_methods": "Each of the defect's volumes and slopes has 3 methods. Of the 9 that aren't close to zero, they agree on every sign, and their range is a median 6% of the largest size.", "series_in_r²SCAN": {"hydrostatic_pressure": {"volume_change_%": [-1.5, 0.0, 1.5], "pressure_GPa": [2.58, 0.0, -2.42], "lowest_form": {"mean_distance_from_Ni_to_its_4_nearest_O_Å": [1.878, 1.885, 1.891]}, "saddle": {"mean_distance_from_Ni_to_its_2_nearest_O_Å": [1.801, 1.808, 1.815]}, "barrier_eV": [0.336, 0.33, 0.323]}, "biaxial_strain_on_(0 0 1)_unless_another_is_named": {"strain_%": [-2.0, -1.0, 0.0, 1.0, 2.0], "stress_GPa": [-7.88, -3.7, 0.0, 3.26, 6.12], "volume_change_per_unit_strain": 1.39, "lowest_form": {"plane": ["(0 0 1)", "(0 0 1)", null, "(1 0 0)", "(1 0 0)"], "mean_distance_from_Ni_to_its_4_nearest_O_Å": [1.879, 1.881, 1.885, 1.905, 1.928]}, "saddle": {"plane": ["(0 0 1)", "(0 0 1)", null, "(1 0 0)", "(1 0 0)"], "mean_distance_from_Ni_to_its_2_nearest_O_Å": [1.803, 1.805, 1.808, 1.822, 1.835]}, "barrier_eV": [0.259, 0.273, 0.33, 0.174, 0.101]}, "uniaxial_stress_along_[1 1 0]_unless_another_is_named": {"strain_%": [-1.0, 0.0, 1.0], "stress_GPa": [-3.4, 0.0, 3.19], "volume_change_per_unit_strain": 0.66, "lowest_form": {"direction": ["[1 1 0]", null, "[0 1 -1]"], "mean_distance_from_Ni_to_its_4_nearest_O_Å": [1.882, 1.885, 1.89]}, "saddle": {"direction": ["[1 1 0]", null, "[0 1 1]"], "mean_distance_from_Ni_to_its_2_nearest_O_Å": [1.806, 1.808, 1.81]}, "barrier_eV": [0.292, 0.33, 0.224]}}, "run_times": ["r²SCAN relaxation and search for lower states of the perfect supercell, in the DFT code (160 atoms): 104 s on 8 vCPUs (AMD EPYC).", "r²SCAN relaxation and search for lower states, in the DFT code, 2 runs (161 atoms): 610 to 822 s each on 8 vCPUs (AMD EPYC 9755, Intel Xeon).", "r²SCAN relaxations and searches for lower states under strain of the perfect supercell, in the DFT code, 6 runs (160 atoms): 140 to 279 s each on 8 vCPUs (AMD EPYC).", "r²SCAN relaxations and searches for lower states under strain, in the DFT code (161 atoms): 2,850 s on 8 vCPUs (AMD EPYC 9755).", "r²SCAN saddle search and search for lower states, in the DFT code (161 atoms): 3,222 s on 8 vCPUs (Intel Xeon).", "r²SCAN saddle searches and searches for lower states under strain, in the DFT code (161 atoms): 1,942 s on 8 vCPUs (AMD EPYC 9755).", "HSE06 relaxation and search for lower states of the perfect supercell, in the DFT code (160 atoms): 27 s on one H100.", "HSE06 relaxation and search for lower states, in the DFT code (161 atoms): 45 s on one H100.", "HSE06 saddle search and search for lower states, in the DFT code (161 atoms): 30 s on one H100.", "PBEsol relaxation and search for lower states of the perfect supercell, in the DFT code (160 atoms): 60 s on 8 vCPUs (AMD EPYC).", "PBEsol relaxation and search for lower states, in the DFT code (161 atoms): 231 s on 8 vCPUs (AMD EPYC 9755).", "PBEsol saddle search and search for lower states, in the DFT code (161 atoms): 207 s on 8 vCPUs (AMD EPYC 9755)."]}